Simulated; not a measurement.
{"material": "amorphous Fe₅₆B₃₅P₉", "nominal_atomic_percent": {"B": 35.0, "Fe": 56.0, "P": 9.0}, "how_its_cells_were_made": "The learned potential PET-OMat-S 1.0 cooled 4 melts of about 100 atoms (starting temperature 2200 to 2300 K) at 61 to 63 K/ps, with its pressure corrected to DFT's, to 45% of their starting temperature, and then to 300 K in a few ps. VASP, in r²SCAN at one k-point, with collinear spin from a ferromagnetic start, then relaxed each glass's atoms and volume at 0 K. So fast a quench leaves more disorder than a real glass has, and the composition may really crystallise or unmix.", "cell": "Number 4 of 4. One cell's values scatter about the glass's.", "atoms_in_the_cell": {"B": 35, "Fe": 56, "P": 9}, "structure": {"method": "A learned potential's quench, relaxed in r²SCAN by VASP.", "cubic_cell_side_angstrom": 9.856, "positions_angstrom": {"B": [[0.56, 9.15, 6.45], [4.38, 4.19, 3.19], [7.6, 7.94, 2.85], [0.44, 6.83, 3.92], [7.74, 2.35, 1.54], [3.91, 8.01, 4.57], [7.57, 6.34, 6.12], [5.46, 6.53, 9.7], [7.18, 4.06, 1.14], [8.63, 0.69, 4.18], [7.59, 3.96, 5.08], [6.31, 6.63, 3.1], [4.8, 1.9, 0.53], [6.68, 1.09, 7.73], [0.35, 5.03, 4.23], [2.81, 7.0, 8.62], [2.53, 5.51, 7.28], [3.42, 8.68, 3.03], [5.35, 3.74, 8.19], [8.32, 0.98, 8.13], [1.39, 2.33, 3.09], [2.2, 5.8, 2.03], [6.14, 3.16, 5.62], [6.42, 1.25, 0.91], [4.76, 3.05, 6.71], [3.17, 6.5, 4.84], [3.71, 8.27, 1.41], [9.33, 7.23, 2.44], [2.52, 2.17, 4.31], [7.66, 8.98, 4.35], [2.62, 5.24, 8.99], [0.43, 3.54, 2.42], [2.53, 8.1, 0.15], [2.18, 9.7, 6.36], [3.56, 4.74, 1.85]], "Fe": [[1.45, 3.57, 5.74], [3.34, 7.55, 6.65], [3.75, 4.74, 5.74], [8.94, 1.16, 0.2], [1.87, 4.1, 0.75], [0.91, 0.91, 4.9], [0.74, 4.69, 8.1], [4.48, 2.75, 4.54], [7.24, 2.14, 4.23], [8.56, 6.23, 7.99], [6.72, 5.05, 9.27], [9.16, 3.8, 0.56], [1.8, 8.28, 4.67], [4.69, 0.24, 1.7], [1.81, 8.77, 8.24], [7.87, 6.18, 1.45], [2.79, 1.4, 9.75], [2.27, 4.24, 3.47], [9.52, 8.84, 3.63], [4.82, 1.67, 8.34], [4.45, 8.39, 9.11], [3.54, 6.34, 0.57], [5.81, 2.79, 2.18], [4.35, 3.86, 0.09], [9.08, 4.77, 6.0], [5.91, 7.87, 1.35], [6.83, 9.69, 9.4], [5.66, 8.59, 3.73], [7.75, 2.51, 6.77], [4.06, 6.58, 3.0], [4.52, 5.74, 8.03], [8.24, 3.97, 2.97], [3.4, 2.36, 2.2], [6.94, 2.59, 9.3], [8.19, 6.17, 4.07], [3.01, 1.78, 6.34], [1.43, 6.01, 5.64], [1.85, 0.35, 2.58], [9.43, 1.58, 2.54], [5.62, 5.24, 1.68], [6.31, 7.35, 7.6], [1.61, 7.78, 2.08], [0.31, 5.49, 2.3], [6.48, 4.77, 6.76], [9.2, 7.6, 5.78], [8.89, 8.73, 1.13], [0.56, 1.2, 7.45], [6.04, 4.75, 4.09], [7.33, 0.28, 2.44], [8.43, 0.11, 6.13], [2.89, 3.44, 8.0], [5.41, 6.68, 5.4], [9.13, 8.82, 8.36], [5.62, 1.1, 6.04], [3.51, 0.26, 4.52], [0.86, 6.43, 0.09]], "P": [[6.4, 8.86, 5.87], [7.54, 7.47, 9.53], [0.71, 7.04, 7.46], [3.96, 9.74, 7.27], [8.41, 4.01, 8.15], [5.46, 0.98, 3.64], [9.23, 2.47, 5.26], [1.07, 9.47, 0.36], [0.88, 2.62, 9.2]]}}, "density": {"method": "The volume that VASP's r²SCAN gave after the learned potential's quench.", "known_error": "Against 31 measured amorphous metals it was 3% high on average, and its root-mean-square error in a change was 9%.", "g_per_cm3": 6.56}}